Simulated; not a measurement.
{"formula": "SrMgAl2Sn", "space_group": "Imm2", "property": "optical response and colour of a metal", "method": {"name": "r²SCAN", "program": "dft", "known_error": "In our tests on 21 metals, its reflectance near 633 nm missed the measured one by 4 percentage points in the median, but by 19 to 28 in copper, TiN and AuAl₂, and in an earlier test by 38 in VN."}, "notes": ["The spectrum is that of independent particles, without local fields or spin–orbit coupling. The free electrons' damping isn't calculated, but taken as 0.1 eV. The transitions between bands are smeared by 0.1 eV, and their lifetimes, which would smooth peaks and dips, are left out.", "A reflectance is a flat surface's at normal incidence, and the colour is that of its mirror reflection in daylight. They and ε are means over polarisations. The film is free-standing and has that mean ε, and the sunlight is AM1.5G. The sphere is far smaller than the wavelength, and a value for a range is a mean over photon energy.", "The lowest plasmon is taken as the first energy at which ε₁ rises through zero with an ε₂ under 2, or under 5 if that zero is sharp. The strongest peak of energy loss can lie far higher. Over 8 eV ε₁ often grazes zero, so the plasmon can be many eV wide, and another zero could have counted. Its energy hasn't been tested against measurement."], "values": {"unscreened_plasma_energy_of_free_electrons_eV": 3.09, "least_unscreened_plasma_energy_over_polarisations_eV": 2.66, "polarisation_of_plasmon_and_onset": "along b", "lowest_plasmon_eV": 12.28, "interband_onset_eV": null, "reflectance_percent": {"450 nm": 57, "550 nm": 57, "633 nm": 53, "650 nm": 52}, "permittivity_at_633_nm": {"ε1": 11, "ε2": 25}, "interband_ε2": {"0.5 eV": 38, "0.75 eV": 20, "1 eV": 16, "1.25 eV": 19, "1.5 eV": 21, "2 eV": 26, "3 eV": 21, "5 eV": 4.4}, "colour_CIELAB": {"L*": 80, "a*": -2, "b*": -1, "C*": 2}, "sunlight_absorbed_by_an_opaque_piece_percent": 46, "daylight_through_a_10_nm_film_percent": 16, "width_of_hyperbolic_range_eV": 0.0, "absorption_of_a_small_sphere_in_water_um2_per_um3": {"400 to 700 nm": 10, "700 to 1350 nm": 5.3}, "mean_interband_ε2_from_800_to_2500_nm": 20}, "structure": {"cell": {"a": 4.602, "b": 4.637, "c": 11.762}, "sites": [["Sr", "2a", 0, 0, 0], ["Mg", "2b", 0, 0.5, 0.254], ["Al", "2a", 0, 0, 0.3808], ["Al", "2b", 0, 0.5, 0.7588], ["Sn", "2a", 0, 0, 0.611]], "relaxed_in": "r²SCAN", "starting_structure": "a calculated one from the Alexandria database"}, "ground_state": {"method": "r²SCAN", "program": "dft", "energy_above_hull_meV_per_atom": 84, "magnetic_order": "none"}, "notes_on_the_results": {"notes": ["The free electrons' plasma energy is 3.09 eV (3.0 along a, 3.5 along b and 2.7 along c). The plasmon is given for light polarised along b, where the crystal conducts best. That polarisation's ε₁ first rises through zero at 1.29 eV, but with an ε₂ of 16 that is too damped to count as a plasmon. The lowest zero that is sharp, or has little loss, is the plasmon at 12.28 eV.", "Up to 8 eV, the mean ε₂ of the transitions between bands has a local peak of 28 at 2.2 eV. For light polarised along b, the ε₂ of the transitions between bands is already over 1 at 0.3 eV, the lowest energy that is looked at, so no onset is given. A clear window, in which it stays under 1 just above the plasmon, is looked for only where the plasmon lies under 5 eV.", "At 633 nm, by axis, ε is 17 + 22i along a, 10 + 18i along b and 3.9 + 33i along c. Depending on the polarisation, it reflects 51% along a, 47% along b and 60% along c, a contrast of 13 points.", "The absorption of a small sphere of it in water has no strong, clear peak between 0.5 and 5 eV, but rises to 96 μm² per μm³ by 5 eV. The sphere's plasmon needs ε₁ near −3.5 and a small ε₂.", "From 0.60 eV to 1.28 eV, ε₁ is negative for one polarisation and positive for another, and that is the widest of several such stretches. But to count as hyperbolic it has to be larger in size than ε₂ in both, and no such range is 0.05 eV wide. Within that stretch it comes nearest at 0.73 eV, where ε is −12 + 24i along a, −20 + 28i along b and 11 + 16i along c."]}, "run_times": {"this_property": ["r²SCAN single point with independent-particle optics (5 atoms, 480 k-points, 240-point k-mesh for the optics, 62 bands, k·p interpolation between the k-points): 78 s on 4 vCPUs (Intel Xeon)."]}}